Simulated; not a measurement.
{"formula": "NdOBr", "space_group": "P4/nmm", "property": "orbital make-up of the electronic states", "method": {"name": "r²SCAN, with Löwdin's projections of the states", "program": "our DFT code", "known_error": "In our tests on 61 crystals, our DFT code and VASP agreed within 0.05 eV on a centre and 1 point on a share nine times in ten, but another choice of orbitals often changes a share by 10 to 60% of itself, and typically moves a centre by 0.1 eV, or by 0.3 for an early metal's d and 0.7 for a metal's p."}, "notes": ["Our DFT code projects the states on free atoms' orbitals, made orthogonal by Löwdin's method, and our own script averages over energy, so counts and shares are approximate.", "A shell's centre is the mean energy of the middle 80% of its filled states, over all its element's atoms, and its marks are the means around their 10% and 90% points. Its count includes its share of the bonds, so a formally empty shell has one too.", "What a shell has below the lowest energy that is counted, as in the 2s bands of N, O and F, is left out, so its count can be short.", "Energies are from the valence-band top, and states are counted down to −12 eV. A shell may have gaps between its marks, so its centre is a mean and needn't be a level. Weight in a distant band can pull a mark far out, and the centre too.", "The shares of the highest filled and the lowest empty state are means over any states that are degenerate with them. Those within 0.3 eV can differ, since a flatter band nearby can outweigh that state.", "The rest of the states lies in shells that aren't named, such as most elements' outer s, or in no orbital, as between the atoms. Most metals' empty p shells aren't projected on, so their neighbours' counts and shares take in part of that weight.", "The d shell of Nd is wide enough to take in part of the neighbours' states, so its weight in the filled states can be too high.", "These states are calculated without spin–orbit coupling, which would split Br 4p.", "The remaining notes are on the crystal's structure and ground state.", "Nd is calculated as trivalent, with its 4f electrons held in the core, so their moment and levels are left out. Its PAW file is pslibrary's, regenerated with an added f projector that was set by agreement with VASP.", "The gap in r²SCAN is usually too narrow, but the 4f levels that are left out, above all Pr's and Tb's, can really lie inside a wide gap, and make the real one narrower still."], "caution": "The crystal's structure or ground state is in some doubt; see the notes after the results.", "values": {"filled_shells": {"Nd 5d": {"electrons_per_atom": 1.3, "centre_eV": -2.16, "lower_mark_eV": -3.0, "upper_mark_eV": -1.0}, "O 2p": {"electrons_per_atom": 4.8, "centre_eV": -1.61, "lower_mark_eV": -2.8, "upper_mark_eV": -0.5}, "Br 4p": {"electrons_per_atom": 5.5, "centre_eV": -1.37, "lower_mark_eV": -2.6, "upper_mark_eV": -0.4}}, "shares_within_0.3_eV_of_the_valence_band_top_percent": {"Br 4p": 57, "O 2p": 40, "Nd 5d": 1, "the rest": 2}, "shares_within_0.3_eV_of_the_conduction_band_bottom_percent": {"Nd 5d": 83, "O 2p": 5, "Br 4p": 1, "the rest": 11}, "shares_of_the_highest_filled_state_percent": {"Br 4p": 76, "O 2p": 21, "Nd 5d": 1, "the rest": 2}, "shares_of_the_lowest_empty_state_percent": {"Nd 5d": 52, "O 2p": 9, "the rest": 39}}, "structure": {"origin_choice": 2, "cell": {"a": 4.013, "c": 8.189}, "sites": [["Nd", "2c", 0.25, 0.25, 0.1462], ["O", "2a", 0.75, 0.25, 0], ["Br", "2c", 0.25, 0.25, 0.6584]], "relaxed_in": "r²SCAN", "starting_structure": "a measured one from the Crystallography Open Database"}, "ground_state": {"method": "r²SCAN", "program": "our DFT code", "energy_above_hull_meV_per_atom": 0, "magnetic_order_without_4f_moments": "none"}, "notes_on_the_results": {"notes": ["The remaining notes are on the crystal's structure and ground state.", "Its volume ends 7% larger and its cell's c ends 7% longer than in the measured structure from which it began, which is beyond the usual error."]}, "run_times": {"this_property": ["Our DFT code, r²SCAN single point with density of states (6 atoms, 108 k-points, 1,372-point k-mesh for the density of states): 12 s on 4 vCPUs (AMD EPYC)."]}}